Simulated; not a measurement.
{"material": "amorphous SiO₂/largely crystalline HfO₂ with an oxide layer of 75% La and 25% B", "family": "dipole layers between amorphous silica and largely crystalline hafnia", "design": {"dopant": "B", "codopant": "La", "share": 75}, "added_cations_1e14_per_cm2": {"B": 1.81, "La": 5.44}, "method": "Learned potentials made this structure. NEP89 quenched the two films, and PET-MAD relaxed them, and then, with every mass set to 25 u, melted the middle of the stack at 5000 K, held it at 3200 K for 4.5 ps, cooled it to 1400 K in 9 ps and then to 100 K, and relaxed it. r²SCAN at 500 eV (PAW, Γ point, dipole correction) then relaxed it for up to 12 steps, towards 0.12 eV/Å. Atoms tagged 0 stayed where the potentials put them, and those tagged 2 moved as one body. The undoped stacks' and crystalline oxides' values were calculated beforehand in the DFT code, with the same PAW files. A threshold shift is the vacuum step of a blank, which is the same stack with a layer of HfO₂, less this stack's.", "check_against_measurements": "This method missed its check: for six elements, differences between mean shifts were 0.32 V off, where 0.25 was allowed and predicting no change gives 0.44. That supports a large change's direction, and not its size. The other quantities are unchecked.", "limits": "There is no silicon channel, gate metal or fixed charge, and the layer was put at the interface by hand. The potentials have no explicit long-range electrostatics. PET-MAD's energies favour large dipoles more than r²SCAN's do, so it probably exaggerates differences between layers. The slab's free faces can set its gap. The melt's height is fixed by an assumed volume for each oxide, which the added thickness mostly repeats.", "note": "This is one small glass. Its step scatters from glass to glass by 0.6 to 1.2 V, depending on the layer, so only the mean of many is a prediction. A state's shares are as the DFT code divides it among the atoms, and another division would give other shares.", "zero_of_the_shifts": "The blank only adds HfO₂ to HfO₂, which should shift nothing, yet its vacuum step lies 0.26 ± 0.05 V from that of the stack with no layer, for an unknown cause. So the zero of these shifts is unsure by about that much, and those from the blank were mostly more negative than the measured ones.", "threshold_shift_of_all_cells_V": {"mean": -0.609, "standard_error": 0.068, "cells": 127, "mean_from_the_stack_with_no_layer": -0.345}, "r2SCAN": {"vacuum_step_hafnia_less_silica_eV": -1.624, "slab_gap_eV": 4.183, "highest_filled_state_shares": {"O": 0.95, "Si": 0.0, "Hf": 0.04, "La": 0.0, "B": 0.0}, "lowest_empty_state_shares": {"O": 0.43, "Si": 0.0, "Hf": 0.56, "La": 0.01, "B": 0.0}, "threshold_shift_V": 0.334, "largest_force_left_eV_per_angstrom": 0.084, "dopants": {"B": {"effective_coordination_number": 2.98, "oxygen_bond_angstrom": 1.376, "share_of_its_oxygens_on_Si": 0.33, "share_of_its_oxygens_on_Hf": 0.5}, "La": {"effective_coordination_number": 5.67, "oxygen_bond_angstrom": 2.453, "share_of_its_oxygens_on_Si": 0.48, "share_of_its_oxygens_on_Hf": 0.61}}, "Si_O_Si_bridges": 40, "oxygens_on_one_Si": 16, "O_O_bonds": 0}, "structure_from_the_learned_potentials": {"cell_angstrom": [10.5, 10.5, 29.0], "elements": "O O O Si O Si Si Si Si O O O Si O O Si O O Si O Si O O Si O Si O Si O Si O O O O O Si O O Si O Si O O O O O O Si O O O O O O O Si O Si Si Si Si O Si O O O O O Si O O O O Hf O Hf Hf O O O O O O O O O Hf Hf O O O Hf O Hf O O O O Hf O Hf O O O Hf O Hf Hf O O O O Hf Hf Hf O Hf Hf O Hf O O O Hf Hf Hf O O O Hf O Hf O O O O O O O O Hf O O O La O O O La La O O B O O O O B O La La O La O", "tags": "10100111100101111100001100001000111111010101001000010001111010110101010022122122122221112121112222212211211121221221111211112212122111212111122211111111111111111111", "positions_angstrom": [[3.21, 2.265, 11.275], [8.64, 5.703, 7.406], [2.333, 9.826, 8.946], [5.654, 4.928, 6.596], [6.681, 10.021, 8.706], [6.082, 0.978, 8.969], [7.951, 6.755, 13.638], [4.58, 5.05, 10.784], [1.844, 4.882, 9.151], [6.353, 4.644, 8.043], [8.553, 8.902, 7.288], [7.523, 5.189, 13.747], [1.719, 0.686, 8.387], [3.308, 9.785, 15.576], [3.334, 5.254, 9.728], [3.538, 0.913, 15.54], [4.759, 0.818, 9.869], [0.878, 2.055, 12.335], [2.967, 1.622, 5.818], [2.766, 3.223, 5.507], [8.082, 9.222, 8.785], [2.188, 3.916, 7.876], [0.858, 9.086, 12.312], [1.645, 2.503, 10.932], [8.873, 7.211, 5.259], [7.969, 4.474, 8.253], [9.904, 9.843, 5.247], [2.728, 4.519, 6.461], [4.051, 4.895, 12.291], [0.227, 0.651, 5.788], [0.451, 7.987, 6.629], [4.494, 1.259, 5.325], [7.593, 2.824, 12.119], [9.14, 9.804, 9.819], [8.165, 4.292, 9.841], [3.056, 8.403, 9.151], [1.208, 1.483, 9.731], [3.17, 10.101, 11.619], [8.563, 2.838, 5.865], [5.165, 0.897, 12.555], [8.208, 5.837, 5.835], [7.188, 1.872, 9.726], [2.876, 1.287, 7.412], [0.348, 1.309, 14.848], [8.455, 3.114, 7.479], [5.592, 3.574, 5.731], [5.618, 3.754, 10.688], [9.53, 8.482, 6.075], [0.432, 0.506, 7.404], [6.58, 5.996, 5.788], [1.726, 0.815, 5.126], [9.376, 7.049, 14.327], [4.114, 5.325, 6.722], [0.811, 6.047, 8.415], [7.326, 1.817, 5.45], [2.362, 8.71, 11.933], [7.754, 9.694, 12.809], [4.116, 0.872, 11.346], [5.92, 7.79, 10.08], [1.43, 6.865, 7.163], [1.409, 2.23, 13.978], [1.761, 5.754, 6.012], [7.194, 3.219, 10.638], [1.223, 3.987, 10.384], [8.563, 4.352, 5.18], [6.693, 7.368, 14.545], [5.712, 1.647, 7.564], [4.662, 8.415, 9.278], [5.797, 2.002, 5.993], [2.433, 7.824, 10.542], [2.737, 7.598, 7.793], [9.898, 2.016, 5.484], [8.113, 3.194, 22.061], [9.587, 10.193, 23.445], [4.26, 7.384, 15.954], [9.589, 3.193, 23.445], [1.75, 8.443, 22.342], [8.939, 7.369, 18.892], [0.383, 4.941, 23.813], [2.863, 6.693, 22.058], [7.942, 7.397, 12.143], [5.584, 6.695, 21.864], [8.442, 1.444, 23.874], [3.19, 4.943, 23.872], [8.111, 6.696, 22.062], [5.201, 1.037, 15.462], [6.025, 3.266, 19.737], [9.901, 7.249, 16.216], [0.382, 8.444, 23.816], [6.861, 1.466, 20.258], [5.582, 10.193, 21.864], [0.342, 6.606, 19.642], [4.78, 4.807, 14.926], [8.024, 5.507, 18.615], [0.336, 3.192, 21.857], [5.631, 1.443, 23.821], [2.865, 3.193, 22.057], [8.442, 8.445, 23.874], [4.336, 3.192, 23.448], [5.142, 2.316, 18.2], [7.0, 1.444, 22.349], [3.189, 1.444, 23.871], [1.553, 3.786, 14.265], [9.838, 10.42, 19.175], [7.001, 4.944, 22.348], [2.899, 1.501, 14.121], [5.327, 9.956, 19.728], [8.26, 9.368, 18.56], [0.334, 10.192, 21.858], [1.343, 7.414, 15.381], [0.334, 6.694, 21.859], [8.443, 4.946, 23.873], [2.443, 8.2, 16.744], [6.998, 8.445, 22.351], [1.752, 4.942, 22.342], [0.882, 7.073, 17.788], [3.821, 6.35, 20.04], [1.479, 10.174, 19.534], [8.458, 5.812, 16.637], [4.334, 10.193, 23.448], [7.548, 3.447, 18.339], [5.861, 6.159, 17.369], [1.928, 5.391, 20.129], [6.585, 5.28, 15.544], [1.751, 1.444, 22.342], [9.587, 6.694, 23.445], [6.948, 5.035, 20.258], [5.631, 4.943, 23.818], [0.415, 2.172, 17.861], [4.334, 6.692, 23.448], [5.586, 3.192, 21.863], [6.591, 1.75, 16.923], [9.31, 9.06, 16.704], [7.096, 8.855, 20.148], [3.189, 8.443, 23.87], [3.449, 0.221, 19.268], [0.382, 1.444, 23.813], [4.469, 8.21, 19.842], [1.576, 8.28, 20.213], [3.541, 6.671, 17.977], [10.401, 0.67, 16.717], [2.862, 10.194, 22.058], [8.111, 10.194, 22.061], [5.63, 8.443, 23.823], [9.727, 0.018, 11.859], [4.383, 4.488, 19.659], [8.478, 1.044, 17.099], [2.83, 1.738, 16.684], [2.847, 5.714, 14.07], [9.547, 2.38, 19.677], [7.361, 7.807, 9.342], [5.558, 6.303, 10.538], [4.633, 6.704, 17.104], [1.415, 1.551, 20.258], [6.421, 10.193, 17.999], [3.273, 7.95, 13.061], [1.386, 9.829, 17.524], [7.333, 8.639, 12.105], [6.083, 8.703, 11.468], [5.124, 9.135, 13.973], [2.781, 2.716, 18.636], [9.751, 4.884, 19.358], [5.666, 3.036, 13.379], [6.842, 3.256, 15.638]]}, "structure_after_r2SCAN": {"cell_angstrom": [10.5, 10.5, 29.0], "elements": "O O O Si O Si Si Si Si O O O Si O O Si O O Si O Si O O Si O Si O Si O Si O O O O O Si O O Si O Si O O O O O O Si O O O O O O O Si O Si Si Si Si O Si O O O O O Si O O O O Hf O Hf Hf O O O O O O O O O Hf Hf O O O Hf O Hf O O O O Hf O Hf O O O Hf O Hf Hf O O O O Hf Hf Hf O Hf Hf O Hf O O O Hf Hf Hf O O O Hf O Hf O O O O O O O O Hf O O O La O O O La La O O B O O O O B O La La O La O", "tags": "10100111100101111100001100001000111111010101001000010001111010110101010022122122122221112121112222212211211121221221111211112212122111212111122211111111111111111111", "positions_angstrom": [[3.15, 2.412, 11.145], [8.64, 5.703, 7.406], [2.341, 9.849, 8.963], [5.654, 4.928, 6.596], [6.681, 10.021, 8.706], [6.09, 0.99, 8.972], [7.925, 7.182, 13.542], [4.543, 5.143, 10.792], [1.839, 4.912, 9.121], [6.353, 4.644, 8.043], [8.553, 8.902, 7.288], [7.498, 5.624, 13.691], [1.719, 0.686, 8.387], [3.241, 10.394, 15.553], [3.316, 5.306, 9.717], [3.402, 1.522, 15.462], [4.757, 0.874, 9.862], [0.778, 2.249, 12.239], [2.967, 1.622, 5.818], [2.766, 3.223, 5.507], [8.082, 9.222, 8.785], [2.188, 3.916, 7.876], [0.815, 9.385, 12.166], [1.581, 2.592, 10.845], [8.873, 7.211, 5.259], [7.969, 4.474, 8.253], [9.904, 9.843, 5.247], [2.728, 4.519, 6.461], [3.986, 5.021, 12.295], [0.227, 0.651, 5.788], [0.451, 7.987, 6.629], [4.494, 1.259, 5.325], [7.593, 2.966, 12.14], [9.119, 9.851, 9.805], [8.162, 4.311, 9.838], [3.064, 8.426, 9.133], [1.162, 1.509, 9.7], [3.242, 10.268, 11.682], [8.563, 2.838, 5.865], [5.104, 1.225, 12.556], [8.208, 5.837, 5.835], [7.159, 1.905, 9.776], [2.876, 1.287, 7.412], [0.171, 1.758, 14.759], [8.455, 3.114, 7.479], [5.592, 3.574, 5.731], [5.598, 3.855, 10.704], [9.53, 8.482, 6.075], [0.432, 0.506, 7.404], [6.58, 5.996, 5.788], [1.726, 0.815, 5.126], [9.311, 7.586, 14.25], [4.114, 5.325, 6.722], [0.811, 6.047, 8.415], [7.326, 1.817, 5.45], [2.311, 8.932, 11.88], [7.559, 10.045, 12.705], [4.106, 1.083, 11.315], [5.902, 7.862, 10.061], [1.43, 6.865, 7.163], [1.229, 2.629, 13.846], [1.761, 5.754, 6.012], [7.165, 3.284, 10.651], [1.138, 4.058, 10.313], [8.563, 4.352, 5.18], [6.63, 7.809, 14.408], [5.712, 1.647, 7.564], [4.666, 8.422, 9.188], [5.797, 2.002, 5.993], [2.464, 7.938, 10.57], [2.737, 7.598, 7.793], [9.898, 2.016, 5.484], [7.776, 4.03, 21.946], [9.25, 11.029, 23.331], [4.157, 7.999, 15.856], [9.252, 4.029, 23.331], [1.412, 9.279, 22.228], [8.664, 8.165, 18.766], [0.046, 5.777, 23.698], [2.526, 7.529, 21.943], [7.955, 7.782, 12.036], [5.247, 7.531, 21.749], [8.105, 2.28, 23.759], [2.853, 5.779, 23.757], [7.774, 7.532, 21.947], [5.044, 1.771, 15.41], [5.736, 4.096, 19.626], [9.753, 7.921, 16.137], [0.045, 9.28, 23.702], [6.523, 2.263, 20.136], [5.246, 11.029, 21.75], [0.044, 7.414, 19.552], [4.679, 5.326, 14.938], [7.749, 6.316, 18.513], [-0.001, 4.028, 21.743], [5.294, 2.279, 23.706], [2.528, 4.029, 21.943], [8.105, 9.281, 23.76], [4.0, 4.028, 23.333], [4.891, 3.153, 18.073], [6.663, 2.28, 22.235], [2.852, 2.28, 23.756], [1.294, 4.202, 14.047], [9.644, 11.122, 19.042], [6.664, 5.78, 22.233], [2.746, 1.983, 14.015], [5.051, 10.765, 19.603], [8.001, 10.175, 18.407], [-0.004, 11.028, 21.744], [1.22, 8.01, 15.322], [-0.003, 7.53, 21.744], [8.106, 5.782, 23.758], [2.31, 8.839, 16.643], [6.661, 9.28, 22.236], [1.415, 5.777, 22.228], [0.679, 7.782, 17.718], [3.542, 7.143, 19.954], [1.248, 10.967, 19.412], [8.323, 6.483, 16.563], [3.996, 11.029, 23.334], [7.304, 4.226, 18.263], [5.73, 6.794, 17.296], [1.637, 6.224, 20.036], [6.494, 5.841, 15.464], [1.414, 2.28, 22.227], [9.25, 7.53, 23.331], [6.628, 5.877, 20.142], [5.294, 5.778, 23.703], [0.205, 2.841, 17.706], [3.997, 7.528, 23.333], [5.249, 4.028, 21.749], [6.376, 2.456, 16.912], [9.106, 9.751, 16.566], [6.827, 9.692, 20.023], [2.852, 9.279, 23.755], [3.204, 1.097, 19.183], [0.045, 2.28, 23.699], [4.161, 9.023, 19.668], [1.278, 9.095, 20.113], [3.388, 7.322, 17.866], [10.189, 1.269, 16.643], [2.524, 11.029, 21.944], [7.774, 11.03, 21.947], [5.293, 9.279, 23.708], [9.606, 0.262, 11.779], [4.068, 5.267, 19.584], [8.251, 1.67, 17.163], [2.657, 2.405, 16.545], [2.718, 6.029, 14.021], [9.311, 3.174, 19.499], [7.352, 7.82, 9.344], [5.521, 6.406, 10.605], [4.503, 7.34, 17.011], [1.121, 2.365, 20.136], [6.11, 10.949, 17.859], [3.146, 8.19, 13.075], [1.212, 10.498, 17.419], [7.218, 8.953, 12.014], [5.979, 8.889, 11.38], [4.968, 9.544, 13.842], [2.53, 3.476, 18.472], [9.462, 5.686, 19.298], [5.664, 3.401, 13.395], [6.8, 3.83, 15.556]]}, "run_times": ["melt and quench of 2 cells with the learned potential PET-MAD, 64 runs (164 atoms): 2,073 to 5,187 s each on 4 vCPUs (AMD EPYC, Intel Xeon).", "r²SCAN relaxation, 127 runs (164 atoms): 141 to 1,256 s each on 16 vCPUs (AMD EPYC, Intel Xeon).", "HSE06 single point, 4 runs (164 atoms): 614 to 1,033 s each on 16 vCPUs (Intel Xeon)."]}